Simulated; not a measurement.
{"formula": "La3YO6", "space_group": "R-3", "property": "infrared spectrum", "method": {"name": "r²SCAN, from the harmonic vibrations at Γ and the Born charges", "program": "dft", "known_error": "In our tests of r²SCAN on 200 measured infrared and Raman lines of 41 crystals, half of the frequencies were within 1.6% and nine in ten within 7%, soft ones worst, but no intensity was compared with a measurement."}, "notes": ["By symmetry, the optical modes are 9Ag + 9Eg, seen in Raman spectra alone; and 10Au + 10Eu, seen in infrared spectra alone.", "The lines are at their harmonic, transverse frequencies. Stability away from Γ wasn't calculated. Intensities are areas, averaged over directions and for a mole of the formula as it's written. A relative one has the largest as 100, and is null where symmetry forbids the line. Brackets give the direction of the field that is absorbed. Only the main shares of the kinetic energy are given. A line with no motion named may still stretch bonds.", "The remaining notes are on the crystal's structure and ground state.", "The gap in r²SCAN is typically 20 to 30% too narrow, by our tests."], "caution": "The crystal's structure or ground state is in some doubt; see the notes after the results.", "structure": {"cell": {"a": 10.145, "c": 11.786}, "sites": [["La", "18f", 0.0384, 0.2661, 0.2089], ["Y", "3a", 0, 0, 0], ["Y", "3b", 0, 0, 0.5], ["O", "18f", 0.0273, 0.1845, 0.8776], ["O", "18f", 0.0304, 0.2122, 0.4057]], "relaxed_in": "r²SCAN", "starting_structure": "a calculated one from the Alexandria database"}, "values": {"infrared_active_lines": 20, "strongest_line_cm-1": 268, "its_intensity_km_per_mol": 3746, "total_intensity_km_per_mol": 9173, "highest_polar_longitudinal_frequency_cm-1": 566, "lines": [{"frequency_cm-1": 75, "symmetry": "Eu (⊥ c)", "relative_intensity": 0, "raman_active": false, "kinetic_energy": "La 77%"}, {"frequency_cm-1": 87, "symmetry": "Au (∥ c)", "relative_intensity": 0, "raman_active": false, "kinetic_energy": "La 73%, Y 19%"}, {"frequency_cm-1": 106, "symmetry": "Ag", "relative_intensity": null, "raman_active": true, "kinetic_energy": "La 98%"}, {"frequency_cm-1": 119, "symmetry": "Eu (⊥ c)", "relative_intensity": 0, "raman_active": false, "kinetic_energy": "La 68%, Y 27%"}, {"frequency_cm-1": 121, "symmetry": "Eg", "relative_intensity": null, "raman_active": true, "kinetic_energy": "La 98%"}, {"frequency_cm-1": 128, "symmetry": "Ag", "relative_intensity": null, "raman_active": true, "kinetic_energy": "La 100%"}, {"frequency_cm-1": 136, "symmetry": "Au (∥ c)", "relative_intensity": 0, "raman_active": false, "kinetic_energy": "La 78%, Y 16%"}, {"frequency_cm-1": 148, "symmetry": "Eg", "relative_intensity": null, "raman_active": true, "kinetic_energy": "La 97%"}, {"frequency_cm-1": 163, "symmetry": "Au (∥ c)", "relative_intensity": 1, "raman_active": false, "kinetic_energy": "Y 71%, La 24%"}, {"frequency_cm-1": 187, "symmetry": "Ag", "relative_intensity": null, "raman_active": true, "kinetic_energy": "La 97%"}, {"frequency_cm-1": 195, "symmetry": "Eu (⊥ c)", "relative_intensity": 2, "raman_active": false, "kinetic_energy": "Y 59%, La 27%"}, {"frequency_cm-1": 204, "symmetry": "Eu (⊥ c)", "relative_intensity": 14, "raman_active": false, "kinetic_energy": "Y 39%, O 31%, La 30%"}, {"frequency_cm-1": 204, "symmetry": "Eg", "relative_intensity": null, "raman_active": true, "kinetic_energy": "La 88%"}, {"frequency_cm-1": 218, "symmetry": "Au (∥ c)", "relative_intensity": 5, "raman_active": false, "kinetic_energy": "O 43%, La 37%, Y 20%"}, {"frequency_cm-1": 235, "symmetry": "Eg", "relative_intensity": null, "raman_active": true, "kinetic_energy": "O 88%"}, {"frequency_cm-1": 243, "symmetry": "Ag", "relative_intensity": null, "raman_active": true, "kinetic_energy": "O 100%", "motion": "stretches La–O"}, {"frequency_cm-1": 244, "symmetry": "Eu (⊥ c)", "relative_intensity": 12, "raman_active": false, "kinetic_energy": "O 72%"}, {"frequency_cm-1": 267, "symmetry": "Au (∥ c)", "relative_intensity": 18, "raman_active": false, "kinetic_energy": "O 94%", "motion": "stretches La–O"}, {"frequency_cm-1": 268, "symmetry": "Eu (⊥ c)", "relative_intensity": 100, "raman_active": false, "kinetic_energy": "O 80%", "motion": "stretches La–O"}, {"frequency_cm-1": 270, "symmetry": "Au (∥ c)", "relative_intensity": 16, "raman_active": false, "kinetic_energy": "O 53%, Y 43%"}, {"frequency_cm-1": 284, "symmetry": "Au (∥ c)", "relative_intensity": 19, "raman_active": false, "kinetic_energy": "O 94%", "motion": "stretches La–O"}, {"frequency_cm-1": 284, "symmetry": "Eg", "relative_intensity": null, "raman_active": true, "kinetic_energy": "O 98%", "motion": "stretches La–O"}, {"frequency_cm-1": 294, "symmetry": "Ag", "relative_intensity": null, "raman_active": true, "kinetic_energy": "O 99%", "motion": "stretches La–O"}, {"frequency_cm-1": 301, "symmetry": "Eu (⊥ c)", "relative_intensity": 4, "raman_active": false, "kinetic_energy": "O 84%"}, {"frequency_cm-1": 310, "symmetry": "Eg", "relative_intensity": null, "raman_active": true, "kinetic_energy": "O 98%", "motion": "stretches La–O"}, {"frequency_cm-1": 317, "symmetry": "Ag", "relative_intensity": null, "raman_active": true, "kinetic_energy": "O 99%", "motion": "stretches La–O"}, {"frequency_cm-1": 320, "symmetry": "Eu (⊥ c)", "relative_intensity": 23, "raman_active": false, "kinetic_energy": "O 93%", "motion": "stretches La–O"}, {"frequency_cm-1": 325, "symmetry": "Ag", "relative_intensity": null, "raman_active": true, "kinetic_energy": "O 99%", "motion": "stretches La–O"}, {"frequency_cm-1": 338, "symmetry": "Au (∥ c)", "relative_intensity": 14, "raman_active": false, "kinetic_energy": "O 92%", "motion": "stretches Y–O and La–O"}, {"frequency_cm-1": 358, "symmetry": "Eg", "relative_intensity": null, "raman_active": true, "kinetic_energy": "O 100%", "motion": "stretches La–O"}, {"frequency_cm-1": 377, "symmetry": "Au (∥ c)", "relative_intensity": 1, "raman_active": false, "kinetic_energy": "O 93%", "motion": "stretches La–O"}, {"frequency_cm-1": 392, "symmetry": "Eu (⊥ c)", "relative_intensity": 9, "raman_active": false, "kinetic_energy": "O 97%", "motion": "stretches Y–O and La–O"}, {"frequency_cm-1": 405, "symmetry": "Eg", "relative_intensity": null, "raman_active": true, "kinetic_energy": "O 100%", "motion": "stretches La–O and Y–O"}, {"frequency_cm-1": 484, "symmetry": "Au (∥ c)", "relative_intensity": 4, "raman_active": false, "kinetic_energy": "O 98%", "motion": "stretches La–O"}, {"frequency_cm-1": 509, "symmetry": "Eg", "relative_intensity": null, "raman_active": true, "kinetic_energy": "O 99%", "motion": "stretches La–O"}, {"frequency_cm-1": 509, "symmetry": "Eu (⊥ c)", "relative_intensity": 2, "raman_active": false, "kinetic_energy": "O 97%", "motion": "stretches La–O"}, {"frequency_cm-1": 533, "symmetry": "Ag", "relative_intensity": null, "raman_active": true, "kinetic_energy": "O 99%", "motion": "stretches Y–O and La–O"}, {"frequency_cm-1": 557, "symmetry": "Ag", "relative_intensity": null, "raman_active": true, "kinetic_energy": "O 99%", "motion": "stretches Y–O and La–O"}]}, "ground_state": {"method": "r²SCAN", "program": "dft", "energy_above_hull_meV_per_atom": 4, "magnetic_order": "none"}, "notes_on_the_results": {"notes": ["The Born charges, as means over directions and each element's atoms, are 3.95 for La, 3.79 for Y and −2.61 for O.", "The remaining notes are on the crystal's structure and ground state.", "Learned potentials relaxed some other structures of this formula and put them higher, and DFT didn't calculate them, so one may still be lower."]}, "run_times": {"this_property": ["r²SCAN DFPT Γ-point phonons, permittivity and Born charges with their ground state (20 atoms, 32 k-points): 8.3 min on 16 vCPUs (AMD EPYC)."]}}